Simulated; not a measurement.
{"film": "amorphous In–W oxide (In:W = 14:1)", "defect": "one H in an oxygen vacancy", "series": "Single H atoms in oxygen vacancies in amorphous In–W oxide (In:W = 14:1), from site to site", "method": "Plane-wave PAW DFT in our DFT code, at the one k-point (¼, ¼, ¼) and at the film's own fixed lattice. r²SCAN found the structures, with the middle of a smooth cutoff at 330 eV in the searches and then at 540 eV. HSE06, DD-PBE0 and HISS are single points at those structures, at 510 eV. DD-PBE0 has 1/ε∞ = 0.24 of exact exchange, by the film's calculated ε∞, and HISS is a double range-separated hybrid. An even number of electrons was relaxed without spin, and then tested for a lower magnetic state in r²SCAN, but in the hybrids' single points only at saddles with a narrow gap, and where W has about a fifth or more of r²SCAN's highest filled level. \"HSE06, relaxed\" is no single point, but has each structure converged again in HSE06. At each charge DFT relaxed starting structures about the site, and for a full shell that stayed there a learned potential proposed more. The lowest form at the site was taken, which needn't be the lowest in the cell. Where hops were searched, it then settled, step by step, into any lower minimum that it reaches with its electrons kept, either over less than 0.2 eV or, if that minimum is no hop away, by a way no higher than its lowest hop. Values are for the settled form unless they say otherwise. No search was made for single electrons on one or two W ions, which r²SCAN may not hold. Only forms with the H on metal were searched, and a hydroxyl beside trapped electrons may lie lower, as one did by 1.1 eV in r²SCAN in a cell of amorphous SnO₂. Further electrons count as the defect's if a metal within 4.2 Å of the H has a good share of them, so their trap may be a new bond beside it. Some starts at −1 moved metals, an O or the H by 1 to 3 Å to make room for one, and how fast such a form arises is unknown. The learned potential followed up only the first round of those starts, and only where that gave a new or lower form. A formation energy has the Fermi level at the conduction edge, counts O from ½O₂ and H from ½H₂ at rest, and has Kumagai and Oba's correction for a charge's images. A level (q/q′) is the Fermi level at which those charges tie. Levels are counted from the same method's conduction edge in the perfect cell, with its atoms at rest, so a negative one is in the gap and a positive one in the band. That edge is at Γ, from a 2×2×2 mesh. Electrons that spread over more than a quarter of the atoms are the band's, and give no value. Atoms' shares and charges, lengths and harmonic wavenumbers are r²SCAN's. A free energy adds the ideal gas and three modes for each atom that comes or goes, and no other change in the film's vibrations or edges. To see whether the glass itself had relaxed, each full shell's form was undone, with any missing O put back in the best of up to 25 holes. A form one hop away wasn't, and may include such a gain. It's the end of one of the lowest few hops, and others may end lower. A metal counts as bonded to O and to H within 2.65 and 2.45 Å for In and 2.55 and 2.25 Å for W. A bond to O is broken or made if it passes that by 0.15 Å on both sides. Coordinates are in Å from the O, the vacant site, the H or the middle of two H.", "film's_making": "The film is modelled by 6 cubic and periodic cells of 156 atoms, with no surface and no hydrogen of their own. They're fully oxidised (In at +3, W at +6), so no cation dopes them, and they have no carriers. A learned potential cooled each from a melt, at 30 K/ps from 1,900 to 700 K, at no pressure. Its cations began mixed at random, and cells so small can't show whether they would separate. 1 more of this film's cells was dropped for beginning to crystallise. r²SCAN relaxed the cells to zero pressure, though a cube keeps a shear stress, mostly of 1 to 2 GPa, and aged them: it put a vacancy (neutral, and +2) or a proton at each O, or a hydride beside each metal atom, relaxed, undid that and relaxed again, and kept forms that were over 0.04 eV lower with no O–O or metal–metal bond. A wider search can still find lower ones. A sputtered or ALD film isn't made so, and its structure may differ.", "known_errors": "A random sample of defects was repeated, across some tens of amorphous oxides of In or Sn with various other cations. At the same structures, 34 r²SCAN levels differed in VASP by 0.03 eV, and 70 formation energies by 0.05 (root mean squares; 2 and 4% of the gap). From each method's conduction edge, 136 levels lay on average 0.53 eV higher in r²SCAN than in the RPA with G₀W₀'s edge, and 0.38 higher in HSE06 (20 and 14% of G₀W₀'s gap). DD-PBE0's and HISS's differed from the RPA's by 2 and 4% of it (root mean squares), though their gaps are 19 and 23% wider. None of those was a one-electron level, or that of a hydroxyl's own search. The following tests are of the same methods in amorphous In–Ga–Zn oxides, and not in this film. At 34 sites r²SCAN's search was repeated with twice the effort and another seed. Of their 60 forms, 49 kept their energy within 0.05 eV. Seven came out lower, by up to 0.4 eV (about 30% of r²SCAN's gap), and four higher, by up to 0.75. Forms in five compositions were relaxed again in cells eight times as large, in r²SCAN at the lower cutoff and with no new search. Some bare vacancies then gave their electrons to the band, and fell by 0.4 to 1.5 eV (30% of r²SCAN's gap or more), so the small cell can hold forms that a film wouldn't. They were all three neutral ones whose filled level lay within 0.3 eV of the conduction edge, three of 13 from there to 0.7, and seven of nine at +1 within 0.6, but none of 13 deeper forms. With electrons kept at the defect, 39 levels moved by 0.05 eV (root mean square; 4% of that gap), and 81 formation energies by 0.06, but 20 others, in which more than five atoms move over 0.5 Å, by 0.18 (15%). Those tests were made before starts that rearrange the film were added at −1. With about twice the starts, that form's energy then stayed within 0.05 eV at 11 of 16 sites, fell at two, by up to 0.7 eV (about half of r²SCAN's gap), and rose at three, by up to 0.5. In cells eight times as large, 20 forms with two electrons trapped beside one H were relaxed again too. Five of the nine whose filled level lay over r²SCAN's conduction edge or within 0.3 eV of it gave them to the band, but none of 11 deeper ones. With their electrons kept, their levels moved by 0.05 eV (root mean square; 3% of r²SCAN's gap).", "lab_check": "Nothing that this method gives for defects in this film has been checked against measurements. Against six measured amorphous oxides with Sn or Mg, HSE06's gaps were on average 31% too narrow, and HISS's and DD-PBE0's 12 and 15% off (root mean squares). What follows is of the same method in oxides of In, Ga and Zn alone. We found no measured thermodynamic level or formation energy of this defect in an amorphous film, so those and their trends with composition are unchecked. In crystalline ZnO, r²SCAN makes H on an O site a shallow donor, as is observed. Five of hydrogen's harmonic wavenumbers in crystalline ZnO and In₂O₃ were 5.3% from measured ones in r²SCAN (root mean square, with the stretches' anharmonicity taken out), which just misses our bar of 5%. This defect's two were 8% low and 5% high. HSE06's gap of amorphous InGaZnO₄ is 21% under measured ones, and DD-PBE0's and HISS's are 8 to 9% over.", "cell": {"atoms": "In56 W4 O96", "side_Å": 12.72, "film's_density_g/cm³": 7.04}, "site": "cell 1, site 88 (In3), an O that was chosen at random, apart from its cell's others", "that_O_in_the_perfect_film": {"its_metals_(and_how_many_O_each_has)": "In at 2.08 Å (6 O), In at 2.12 Å (6 O), In at 2.12 Å (7 O)", "Bader_charge_e": -1.28, "electron's_potential_energy_over_the_mean_at_O_eV": 0.86, "atoms_within_3.5_Å_xyz": "O 0.00 0.00 0.00; In 1.63 0.41 1.23; In -2.04 -0.54 -0.21; In 0.49 0.58 -1.98; O 1.52 -1.54 -1.58; O -1.74 0.65 -2.15; O 0.43 2.12 1.87; O 2.32 1.56 -0.63; O -2.69 1.48 0.27; In 0.10 -3.00 -0.70; O -2.24 -1.13 1.79; O -1.61 -2.15 -1.54; O -0.17 2.79 -1.55; O 0.84 -2.93 1.22; In 0.97 3.17 0.13; O 1.24 -0.81 2.97"}, "cell's_gap_eV": {"r²SCAN": 1.28, "HSE06": 2.22, "DD-PBE0": 2.82, "HISS": 3.15, "HSE06, relaxed": 2.28}, "calculated_static_permittivity_in_the_correction": 18.3, "charges": [{"charge": "+1", "starting_structures": "28", "hydrogen_is": "H on metal", "hydrogen": [{"nearest_O_Å": 2.607, "its_metals": "In at 1.98 Å (5 O), In at 2.15 Å (5 O)", "Bader_charge_e": -0.49}], "from_the_chosen_site_Å": 0.25, "film's_change": {"furthest_move": "O by 0.19 Å"}, "atoms_within_3.5_Å_xyz": "H 0.00 0.00 0.00; In 1.65 0.51 0.98; In -2.05 -0.46 -0.44; In 0.59 0.73 -2.32; O 1.42 -1.30 -1.76; O 0.40 2.19 1.57; O 2.17 1.59 -0.90; O -2.20 -1.01 1.55; O -1.60 0.72 -2.31; O -2.62 1.57 0.02; O 1.27 -0.71 2.72; In 0.09 -2.95 -0.91; O 0.86 -2.81 0.99; O -1.56 -2.02 -1.76; In 0.97 3.29 -0.13; O -0.15 2.91 -1.84; In -0.82 -1.26 3.15", "H's_wavenumbers_cm⁻¹": [1102, 773, 627], "formation_energy_eV": {"r²SCAN": 2.4, "HSE06": 2.32, "DD-PBE0": 2.6, "HISS": 2.93, "HSE06, relaxed": 2.33}, "of_which_the_images'_correction_in_r²SCAN_eV": 0.08, "to_add_for_a_free_energy_eV": {"for its O, against 0.2 bar of O₂": {"100 °C": -0.38}, "for its H, against 0.05 bar of H₂": {"100 °C": 0.27, "250 °C": 0.39}, "note": "Those two gases can't be in equilibrium together. In H₂, water sets a far lower potential for O, which wasn't calculated."}}, {"charge": "0", "starting_structures": "5, of which 5 gave electrons to the conduction band", "no_form": "r²SCAN found none here, and the hybrids weren't tried."}, {"charge": "−1", "starting_structures": "92, of which 78 gave electrons to the conduction band and 1 trapped their charge elsewhere in the film", "hydrogen_is": "H on metal", "hydrogen": [{"nearest_O_Å": 2.54, "its_metals": "In at 1.88 Å (5 O), In at 2.28 Å (4 O), In at 2.35 Å (6 O)", "Bader_charge_e": -0.48}], "trapped_electrons": {"of_the_highest_filled_level": "In with 4 O has 17% (and gains 0.60 e), In with 4 O has 17% (and gains 0.47 e)", "closest_of_those_metals": "In–In at 2.74 Å, against 3.30 in the perfect film"}, "from_the_chosen_site_Å": 0.21, "film's_change": {"furthest_move": "In by 1.34 Å", "move_over_0.5_Å": "3 In and 2 O", "bonds_broken": "5 In–O", "bonds_made": "5 In–O"}, "atoms_within_3.5_Å_xyz": "H 0.00 0.00 0.00; In 1.56 0.28 1.01; In -2.15 -0.71 -0.34; In 0.48 0.49 -2.24; O 1.36 -1.36 -1.66; O 0.33 1.96 1.67; O 2.23 1.48 -0.80; O -1.74 0.36 -2.25; O -2.26 -0.75 1.80; O -2.77 1.34 0.05; O -0.25 2.59 -1.68; O 1.16 -1.03 2.71; In 0.91 3.07 -0.01; O 0.42 -3.17 0.96; O 3.24 -1.06 0.65; In -2.25 1.62 2.08", "H's_wavenumbers_cm⁻¹": [1278, 795, 615], "trapped_electrons'_Kohn–Sham_level_eV": {"r²SCAN": 0.0, "HSE06": -0.5, "DD-PBE0": -1.09, "HISS": -0.98, "HSE06, relaxed": -0.65}, "formation_energy_eV": {"r²SCAN": 4.44, "HSE06": 3.99, "DD-PBE0": 3.73, "HISS": 3.87, "HSE06, relaxed": 3.95}, "of_which_the_images'_correction_in_r²SCAN_eV": 0.03, "to_add_for_a_free_energy_eV": {"for its O, against 0.2 bar of O₂": {"100 °C": -0.38}, "for its H, against 0.05 bar of H₂": {"100 °C": 0.28}, "note": "Those two gases can't be in equilibrium together. In H₂, water sets a far lower potential for O, which wasn't calculated."}}], "level_(+1/−1)_from_the_conduction_edge_eV": {"r²SCAN": 1.02, "HSE06": 0.84, "DD-PBE0": 0.57, "HISS": 0.47, "HSE06, relaxed": 0.81}, "stable_charge_at_the_conduction_edge,_before_any_hop": {"r²SCAN": "+1", "HSE06": "+1", "DD-PBE0": "+1", "HISS": "+1", "HSE06, relaxed": "+1"}, "those_methods_agree_on_it": true, "formation_energy_of_this_site's_vacancy_with_no_H,_before_any_settling_elsewhere,_by_charge_eV": {"+2": {"r²SCAN": 2.12, "HSE06": 2.07, "DD-PBE0": 2.64, "HISS": 3.05, "HSE06, relaxed": 2.09}}, "energy_of_filling_it_from_H₂,_for_each_H,_with_electrons_at_the_conduction_edge_eV": {"from charge +2 to +1": {"r²SCAN": 0.28, "HSE06": 0.24, "DD-PBE0": -0.04, "HISS": -0.11, "HSE06, relaxed": 0.24}}, "notes": ["At charge −1, in r²SCAN, the highest filled level lies over the conduction edge or within 0.3 eV of it, so in a larger cell the band may take its electrons."], "note_on_the_runs": "A run of rough relaxations has up to four, with the time of all and the steps of the longest.", "run_times": ["rough r²SCAN relaxations of a search, in our DFT code, 47 runs (156 atoms): 66 to 1,332 s each on 4 vCPUs (AMD EPYC, AMD EPYC 9755, Intel Xeon).", "relaxations with a learned potential, and not DFT (156 atoms): 7 s on one shared H100.", "r²SCAN relaxation and single point, in our DFT code, 4 runs (156 atoms): 257 to 354 s each on 8 vCPUs (AMD EPYC, AMD EPYC 9755).", "single points in HSE06, DD-PBE0, HISS, with the search for lower states, in our DFT code, 2 runs (156 atoms): 49 to 53 s each on one H100.", "HSE06 relaxation and single point, in our DFT code, 2 runs (156 atoms): 25 to 26 s each on one H100.", "r²SCAN force constants by finite differences, in our DFT code, 3 runs (156 atoms): 207 to 258 s each on 8 vCPUs (AMD EPYC, AMD EPYC 9755).", "the molecule O₂ in each method, in our DFT code (2 atoms): 331 s on 8 vCPUs (AMD EPYC 9755).", "the molecule H₂ in each method, in our DFT code (2 atoms): 312 s on 8 vCPUs (Intel Xeon).", "single points in HSE06, DD-PBE0, HISS, with the search for lower states, in our DFT code (156 atoms): 1,553 s on 16 vCPUs (AMD EPYC 9755).", "HSE06 relaxation and single point, in our DFT code (156 atoms): 890 s on 16 vCPUs (AMD EPYC 9755).", "single points in r²SCAN, HSE06, DD-PBE0, HISS, with the search for lower states, in our DFT code (156 atoms): 4,052 s on 32 vCPUs (Intel Xeon).", "single points in HSE06, with the search for lower states, in our DFT code (156 atoms): 36 s on one H100."]}